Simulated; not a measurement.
{"material": "amorphous Al₆₅Ta₂₈Hf₇ oxide", "family": "amorphous high-κ oxides", "design": {"base": "Al", "second": "Hf", "second_percent": 7, "third": "Ta", "third_percent": 28, "fourth": null, "fourth_percent": 0, "nitrogen": 0}, "nominal_atomic_percent": {"Al": 23.09, "Hf": 2.49, "O": 64.48, "Ta": 9.95}, "method": "One cell of this glass, which learned potentials quenched from the melt and DFT then relaxed. One cell's values scatter about the glass's. Springs kept the hot anions from pairing. So fast a quench leaves more disorder than a real glass has, and the composition may really crystallise or unmix. VASP then calculated the cells in r²SCAN+rVV10 at one k-point, without spin. A cell counts as relaxed if no force is over 0.15 eV/Å. A learned potential proposes how the ions follow a strain or a field, and directions in which it slides are pinned. That can leave one cell's modulus a fifth too high. The moduli are Voigt's averages, an upper bound. Neighbours are counted within 1.32 times the cation's usual distance to its three nearest anions, and their means are over the cations. The mean bond length averages each kind of bond's median. The formation energy is from the elements' crystals and molecules, whose runs had their own cutoff and k-meshes, with no correction. The electrons' responses are plain r²SCAN's. The spectrum is of independent electrons on a finer mesh, with the empty bands raised by HSE06's shift. Tauc's line is fitted where α is 30,000 to 200,000 per cm, and no gap is given where it ends well below the cells' lowest transitions. The index is at 633 nm, from ε∞ in a finite field, with that spectrum's dispersion.", "check_against_measurements": {"summary": "Against measurements on dense films and bulk glasses of oxides and oxynitrides, this method's mean error, and its root-mean-square error in a change, were: density 1% low and 5% (45 cases); Young's modulus 18% low and 21% (29 cases); index 1% high and 3% (34 cases); dielectric constant κ 3% low and 37% (76 cases); Tauc gap 13% low and 23% (31 cases, and 1 with no value). Over amorphous materials of all sorts, they were 1% high and 2% for 50 bond lengths, and 1% high and 13% for 53 coordination numbers. No formation energy or thermal conductivity was compared.", "properties": {"density": {"bar": "met", "least_change_taken_as_resolved": "12%"}, "Young's modulus": {"bar": "missed, with an error in a change of 21% (23% among films), against a bar of 11% and 64% for predicting no change", "least_change_taken_as_resolved": "26%"}, "refractive index": {"bar": "missed, with an error in a change of 4.1% among films, against a bar of 3.5% and 19% for predicting no change", "least_change_taken_as_resolved": "7%"}, "dielectric constant κ": {"bar": "missed, with an error in a change of 37% (45% among films), against a bar of 15% and 90% for predicting no change", "least_change_taken_as_resolved": "57%"}, "Tauc gap": {"bar": "missed, with an error in a change of 23%, against a bar of 9% and 39% for predicting no change", "least_change_taken_as_resolved": "26%"}, "mean bond length": {"bar": "missed, with an error in a change of 2.7% among films, against a bar of 2% and 22% for predicting no change", "least_change_taken_as_resolved": "4%"}, "mean coordination number": {"bar": "missed, with an error in a change of 13% (15% among films), against a bar of 10% and 69% for predicting no change", "least_change_taken_as_resolved": "17%"}}}, "atoms_in_the_cell": {"Al": 22, "Hf": 3, "O": 64, "Ta": 10}, "density_g_per_cm3": 5.34, "youngs_modulus_gpa": 117.455, "mean_coordination": 4.857, "mean_bond_length_angstrom": 1.89, "formation_energy_ev_per_atom": -3.184, "static_dielectric_constant": 10.441, "refractive_index": 1.832, "tauc_gap_ev": 4.635, "bulk_modulus_gpa": 97.217, "shear_modulus_gpa": 45.222, "electronic_dielectric_constant": 3.265, "hse06_gap_between_levels_at_gamma_ev": 3.993, "failures": [], "structure_from_the_learned_potential": {"cubic_cell_side_angstrom": 10.752, "positions_angstrom": {"Al": [[1.827, 0.422, 9.082], [8.112, 1.891, 1.049], [9.408, 0.053, 3.477], [3.873, 2.706, 9.66], [1.356, 10.658, 1.409], [9.383, 2.233, 5.909], [3.087, 5.277, 6.599], [4.021, 5.764, 9.814], [7.95, 7.754, 7.754], [0.366, 6.247, 7.172], [9.831, 4.488, 9.388], [3.995, 8.027, 5.229], [0.017, 9.109, 7.678], [9.294, 5.872, 1.505], [10.199, 8.199, 5.083], [1.409, 3.124, 7.672], [9.552, 5.306, 4.618], [1.7, 6.605, 4.149], [0.714, 0.51, 5.996], [0.408, 2.436, 0.007], [9.784, 7.23, 9.98], [0.026, 8.519, 2.048]], "Hf": [[6.718, 4.679, 8.458], [6.018, 4.918, 2.121], [6.609, 7.493, 0.26]], "O": [[8.994, 9.067, 3.971], [6.612, 3.826, 6.552], [5.383, 0.791, 2.584], [4.002, 8.678, 6.921], [3.462, 4.232, 10.449], [2.324, 0.822, 5.261], [4.794, 2.083, 4.645], [5.737, 7.523, 5.334], [7.126, 6.237, 7.145], [8.574, 0.996, 7.072], [0.049, 6.379, 5.42], [4.684, 5.012, 5.731], [1.425, 4.874, 7.201], [6.562, 4.016, 3.972], [4.198, 9.432, 1.509], [9.942, 5.976, 8.395], [8.247, 6.675, 4.756], [1.84, 4.947, 3.571], [0.742, 10.749, 7.803], [7.115, 0.694, 0.297], [7.56, 5.838, 1.154], [10.091, 0.956, 4.789], [5.124, 3.304, 8.508], [2.491, 0.639, 2.485], [8.01, 7.384, 9.514], [10.392, 8.709, 9.348], [3.166, 3.359, 6.685], [10.096, 5.535, 0.004], [4.234, 4.003, 2.283], [4.945, 6.617, 1.267], [3.49, 7.44, 10.149], [1.417, 3.106, 1.25], [6.789, 9.884, 4.853], [6.22, 6.329, 3.491], [9.621, 7.628, 1.119], [9.133, 3.937, 5.552], [0.484, 7.794, 3.562], [2.142, 6.174, 1.163], [0.388, 3.33, 9.21], [5.488, 1.074, 7.021], [10.549, 10.309, 2.217], [1.307, 7.709, 7.689], [9.756, 5.155, 2.946], [6.921, 3.051, 1.732], [1.088, 0.774, 10.662], [9.425, 8.133, 6.831], [4.381, 1.27, 10.538], [8.194, 1.111, 2.706], [0.334, 2.235, 6.614], [2.844, 9.78, 9.2], [8.233, 3.873, 9.18], [7.109, 9.296, 7.537], [7.434, 1.674, 5.061], [5.793, 5.864, 9.792], [0.439, 9.464, 5.801], [2.519, 2.022, 8.718], [4.036, 9.612, 4.413], [2.742, 6.74, 5.599], [1.61, 8.883, 1.241], [9.541, 2.522, 0.475], [3.177, 7.453, 3.327], [6.904, 8.5, 2.156], [5.857, 9.216, 10.346], [3.632, 6.092, 8.106]], "Ta": [[3.309, 7.803, 1.479], [7.056, 0.087, 6.533], [7.145, 8.205, 3.96], [5.432, 10.751, 0.621], [6.575, 2.077, 3.476], [3.031, 8.143, 8.355], [2.46, 4.477, 1.875], [4.956, 2.842, 6.494], [3.59, 0.555, 3.965], [6.454, 5.573, 5.329]]}}, "structure_relaxed_by_dft": {"cubic_cell_side_angstrom": 10.721, "positions_angstrom": {"Al": [[1.836, 0.416, 9.042], [8.084, 1.869, 1.036], [9.374, 0.052, 3.456], [3.849, 2.705, 9.643], [1.352, 10.63, 1.392], [9.323, 2.225, 5.886], [3.081, 5.254, 6.585], [4.002, 5.756, 9.803], [7.942, 7.73, 7.731], [0.362, 6.244, 7.158], [9.797, 4.478, 9.358], [3.978, 7.996, 5.188], [0.026, 9.098, 7.638], [9.269, 5.849, 1.495], [10.168, 8.172, 5.057], [1.404, 3.121, 7.635], [9.535, 5.29, 4.608], [1.696, 6.568, 4.148], [0.704, 0.526, 5.967], [0.405, 2.419, 10.715], [9.762, 7.218, 9.952], [0.016, 8.498, 2.045]], "Hf": [[6.69, 4.673, 8.434], [5.999, 4.898, 2.103], [6.586, 7.48, 0.254]], "O": [[8.977, 9.032, 3.934], [6.604, 3.806, 6.54], [5.373, 0.779, 2.569], [4.001, 8.659, 6.879], [3.449, 4.225, 10.45], [2.326, 0.82, 5.254], [4.798, 2.067, 4.63], [5.724, 7.493, 5.32], [7.116, 6.222, 7.125], [8.559, 0.998, 7.084], [0.06, 6.356, 5.403], [4.68, 4.976, 5.724], [1.423, 4.878, 7.211], [6.554, 4.01, 3.949], [4.189, 9.396, 1.517], [9.891, 5.963, 8.361], [8.24, 6.667, 4.744], [1.838, 4.898, 3.599], [0.75, 0.01, 7.764], [7.1, 0.668, 0.278], [7.539, 5.821, 1.145], [10.046, 0.953, 4.771], [5.092, 3.31, 8.492], [2.485, 0.647, 2.462], [7.991, 7.377, 9.491], [10.376, 8.687, 9.308], [3.13, 3.352, 6.647], [10.08, 5.522, 0.0], [4.224, 3.967, 2.314], [4.923, 6.585, 1.263], [3.44, 7.411, 10.141], [1.402, 3.073, 1.255], [6.785, 9.863, 4.842], [6.222, 6.32, 3.472], [9.58, 7.611, 1.114], [9.08, 3.947, 5.558], [0.492, 7.759, 3.545], [2.112, 6.143, 1.202], [0.382, 3.321, 9.174], [5.463, 1.071, 7.016], [10.518, 10.285, 2.203], [1.31, 7.702, 7.652], [9.727, 5.133, 2.937], [6.888, 3.031, 1.706], [1.085, 0.764, 10.611], [9.409, 8.106, 6.798], [4.362, 1.28, 10.525], [8.163, 1.1, 2.688], [0.322, 2.249, 6.571], [2.861, 9.758, 9.18], [8.191, 3.869, 9.194], [7.087, 9.257, 7.523], [7.436, 1.682, 5.064], [5.772, 5.863, 9.761], [0.434, 9.447, 5.766], [2.515, 2.022, 8.686], [4.053, 9.586, 4.391], [2.735, 6.71, 5.596], [1.598, 8.853, 1.241], [9.52, 2.504, 0.488], [3.188, 7.419, 3.348], [6.864, 8.515, 2.128], [5.802, 9.175, 10.273], [3.64, 6.078, 8.087]], "Ta": [[3.285, 7.77, 1.482], [7.039, 0.092, 6.535], [7.121, 8.187, 3.933], [5.41, 10.707, 0.614], [6.558, 2.069, 3.468], [3.039, 8.119, 8.319], [2.45, 4.436, 1.892], [4.934, 2.843, 6.485], [3.584, 0.558, 3.948], [6.454, 5.557, 5.312]]}}, "run_times": ["melt and quench on the learned potential PET-MAD-S 1.6 (with VASP's single points, to correct its pressure), 6 runs (99 to 101 atoms): 6,914 to 9,198 s each on 4 vCPUs (AMD EPYC).", "r²SCAN+rVV10 relaxation in VASP, 6 runs (99 to 101 atoms): 324 to 535 s each on 16 vCPUs (AMD EPYC, Intel Xeon).", "r²SCAN response to a field in VASP, 4 runs (99 to 101 atoms): 931 to 2,385 s each on 16 vCPUs (AMD EPYC, Intel Xeon).", "r²SCAN+rVV10 force constants in VASP, 4 runs (99 to 101 atoms): 547 to 1,205 s each on 16 vCPUs (AMD EPYC, Intel Xeon).", "r²SCAN+rVV10 elastic constants in VASP, 6 runs (99 to 101 atoms): 655 to 1,349 s each on 16 vCPUs (AMD EPYC, Intel Xeon).", "HSE06 levels in VASP, 4 runs (99 to 101 atoms): 144 to 292 s each on 16 vCPUs (AMD EPYC).", "r²SCAN optical spectrum in VASP, 4 runs (99 to 101 atoms): 625 to 1,012 s each on 16 vCPUs (AMD EPYC)."]}